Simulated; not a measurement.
{"material": "amorphous BDyO₃ on GaN", "family": "amorphous insulators on GaN and silicon carbide", "design": {"channel": "GaN", "host": "Dy", "guest": "B", "share": 0.5, "nitrogen": 0}, "what": "one cell of amorphous BDyO₃", "formula": "Dy22B22O66", "method": "Quenched from the melt with the learned potential PET-MAD, which also gave the vibrations, and relaxed with its cell in r²SCAN (our DFT code). The gap with vibrations is from one snapshot, so its difference from the gap at rest is noisy. A gap is at Γ. It passes over one filled level for every 20 anions, and up to as many empty ones that are spread over fewer than ten atoms. The optical permittivity is from r²SCAN in VASP.", "check_against_measurements": {"summary": "Barriers for holes were compared with 18 photoemission values from three groups, mostly of simple oxides on GaN. A change of insulator within one group's values was 0.63 eV off, against 1.03 eV for predicting no change, but among the metal oxides alone it was hardly better than predicting no change. Barriers for electrons failed the same check (1.6 eV off, no better than no change), and oxynitrides, the interface's own dipole and the other properties are unchecked.", "properties": {"barrier for holes": {"bar": "missed, with an error in a change of 0.63 eV, where 0.5 was allowed and predicting no change gives 1.03", "least_change_taken_as_resolved": "0.65 eV"}}, "failed": {"barrier for electrons": "an error in a change of 1.63 eV, against a bar of 0.50 and 1.60 for predicting no change"}}, "known_limit": "Against 12 measured cases on GaN and SiC, ten of this method's conduction edges were within about 0.8 eV, as often high as low. MgO's was about 3 eV too low, and that of an oxide of Al and Ti 1.5 eV too high. So a change in the barrier for electrons between insulators was no better than predicting none. Where our DFT code holds a lanthanide's 4f shell in the core, it uses pslibrary's PAW files with an added f projector. That projector was set by agreement with VASP, so a repeat in VASP isn't wholly independent.", "caveats": ["The learned potential treated Dy as Y. DFT has Dy with its 4f shell in the core, so the edges leave out any 4f levels.", "By our own rule, a cell is partly crystallised if its cations' strongest Bragg peak is over half a perfect crystal's. Glassy ones have 0.15 to 0.4 of it, and some lie between.", "The hybrid's gaps of these glasses can miss those of real films by about 2 eV either way. Silica's is 9.9 eV against a measured 8.9 (Afanas'ev and Stesmans, 2000), and MgO's barriers on GaN are 2.3 eV for holes and 0.1 for electrons, against a measured 1.2 and 2.8 (Supardan and colleagues, 2019)."], "quench_ps": 14.4, "partly_crystallised": false, "density_g_cm3": 5.925, "optical_permittivity_zz": 3.158, "gap_ev": {"r2scan": 4.886, "hse06": 5.962, "dielectric_dependent_pbe0": 7.331, "dielectric_dependent_pbe0_with_vibrations": 7.347}, "cations": {"B": {"anions_around": 3.0, "median_bond_angstrom": 1.372}, "Dy": {"anions_around": 7.182, "median_bond_angstrom": 2.35}}, "largest_force_left_ev_angstrom": 0.029, "structure_from_learned_potential": {"lattice_angstrom": [[11.136, 0.0, 0.0], [0.0, 11.136, 0.0], [0.0, 0.0, 11.136]], "sites_fractional": [["B", 0.4494, 0.008, 0.3202], ["O", 0.4631, 0.3006, 0.6522], ["O", 0.4905, 0.1047, 0.5746], ["B", 0.8138, 0.5207, 0.7639], ["O", 0.5166, 0.9287, 0.3862], ["O", 0.2274, 0.222, 0.2722], ["O", 0.0366, 0.7441, 0.6879], ["Dy", 0.6448, 0.9469, 0.1862], ["O", 0.3097, 0.2516, 0.9453], ["O", 0.7409, 0.9973, 0.3527], ["O", 0.9316, 0.7313, 0.436], ["O", 0.8766, 0.3185, 0.4521], ["O", 0.0664, 0.5482, 0.7428], ["O", 0.8744, 0.1657, 0.7919], ["Dy", 0.3895, 0.1481, 0.7825], ["B", 0.5004, 0.4265, 0.6462], ["Dy", 0.7952, 0.6466, 0.027], ["O", 0.8819, 0.3037, 0.1707], ["B", 0.8098, 0.8685, 0.927], ["Dy", 0.5902, 0.6341, 0.5553], ["O", 0.0927, 0.2286, 0.9578], ["B", 0.5644, 0.3145, 0.3515], ["B", 0.846, 0.0465, 0.7706], ["O", 0.8265, 0.9854, 0.8783], ["Dy", 0.306, 0.8402, 0.174], ["O", 0.7158, 0.8445, 0.0025], ["O", 0.7266, 0.5375, 0.8531], ["O", 0.3042, 0.6439, 0.8466], ["O", 0.1074, 0.3078, 0.6929], ["Dy", 0.1418, 0.072, 0.3612], ["Dy", 0.6998, 0.2976, 0.7817], ["O", 0.1539, 0.9129, 0.4812], ["O", 0.2467, 0.861, 0.7169], ["O", 0.7672, 0.0815, 0.125], ["B", 0.365, 0.6644, 0.3957], ["B", 0.9872, 0.6358, 0.7129], ["O", 0.1248, 0.2561, 0.4898], ["Dy", 0.8456, 0.4789, 0.2954], ["O", 0.2942, 0.6759, 0.2948], ["O", 0.3073, 0.04, 0.0957], ["O", 0.1758, 0.5235, 0.9703], ["Dy", 0.4566, 0.5463, 0.1858], ["B", 0.1933, 0.9717, 0.6975], ["O", 0.863, 0.622, 0.715], ["O", 0.7313, 0.222, 0.5746], ["B", 0.5735, 0.0093, 0.816], ["B", 0.2047, 0.1889, 0.9402], ["Dy", 0.4678, 0.7649, 0.9383], ["Dy", 0.2451, 0.6107, 0.6594], ["O", 0.0381, 0.5106, 0.2976], ["B", 0.4866, 0.2228, 0.5519], ["O", 0.7458, 0.7877, 0.5266], ["O", 0.5975, 0.1289, 0.8138], ["Dy", 0.98, 0.8879, 0.5564], ["B", 0.0511, 0.9757, 0.1435], ["B", 0.76, 0.2919, 0.4799], ["O", 0.4866, 0.2775, 0.4409], ["B", 0.8139, 0.7044, 0.4647], ["O", 0.268, 0.0616, 0.6541], ["O", 0.7571, 0.4616, 0.1113], ["O", 0.524, 0.8344, 0.5979], ["O", 0.8315, 0.3183, 0.9638], ["O", 0.8586, 0.4105, 0.7381], ["O", 0.2259, 0.0668, 0.8996], ["O", 0.8569, 0.6656, 0.2063], ["O", 0.3273, 0.9869, 0.3337], ["O", 0.0328, 0.9624, 0.0243], ["O", 0.6372, 0.9285, 0.7458], ["O", 0.4688, 0.9712, 0.8654], ["O", 0.0912, 0.6995, 0.0605], ["O", 0.9633, 0.0699, 0.4506], ["O", 0.3161, 0.4273, 0.194], ["Dy", 0.849, 0.1432, 0.2957], ["O", 0.2733, 0.871, 0.9743], ["Dy", 0.0343, 0.7031, 0.2629], ["Dy", 0.3451, 0.9105, 0.5284], ["Dy", 0.0925, 0.8391, 0.8737], ["O", 0.1083, 0.8967, 0.2197], ["O", 0.5807, 0.5896, 0.9978], ["Dy", 0.024, 0.3902, 0.8591], ["Dy", 0.1903, 0.3992, 0.3406], ["O", 0.9675, 0.5383, 0.9865], ["O", 0.2027, 0.4446, 0.5472], ["O", 0.5293, 0.3519, 0.2439], ["O", 0.6209, 0.4445, 0.6364], ["O", 0.0114, 0.082, 0.1955], ["O", 0.0726, 0.9873, 0.721], ["O", 0.4931, 0.8191, 0.1281], ["B", 0.8202, 0.3618, 0.0798], ["B", 0.5749, 0.8249, 0.7087], ["O", 0.4767, 0.6101, 0.3839], ["O", 0.6874, 0.3195, 0.3789], ["Dy", 0.6629, 0.9785, 0.525], ["O", 0.3273, 0.7067, 0.505], ["B", 0.2762, 0.5998, 0.9565], ["O", 0.4991, 0.0858, 0.24], ["B", 0.2741, 0.9935, 0.991], ["B", 0.1496, 0.3384, 0.5806], ["Dy", 0.3715, 0.2353, 0.1554], ["B", 0.6154, 0.5032, 0.9161], ["O", 0.425, 0.5192, 0.6418], ["O", 0.3425, 0.6415, 0.0503], ["O", 0.7589, 0.5951, 0.4419], ["O", 0.8407, 0.0068, 0.6562], ["B", 0.0754, 0.5893, 0.0117], ["O", 0.5669, 0.3969, 0.8925], ["O", 0.5721, 0.7217, 0.768], ["Dy", 0.9103, 0.1329, 0.0086], ["Dy", 0.9557, 0.1934, 0.5995], ["O", 0.8953, 0.7851, 0.9061]]}, "structure_after_r2scan": {"lattice_angstrom": [[11.204, 0.111, 0.167], [0.111, 10.991, -0.093], [0.167, -0.093, 11.084]], "sites_fractional": [["B", 0.4545, 0.0075, 0.3181], ["O", 0.4622, 0.3024, 0.6562], ["O", 0.4869, 0.1041, 0.5772], ["B", 0.817, 0.5172, 0.7515], ["O", 0.5212, 0.9291, 0.3851], ["O", 0.2278, 0.2271, 0.2708], ["O", 0.0463, 0.731, 0.6647], ["Dy", 0.6516, 0.9408, 0.1871], ["O", 0.3093, 0.2505, 0.9487], ["O", 0.7454, 0.993, 0.3538], ["O", 0.9226, 0.7393, 0.4347], ["O", 0.8681, 0.3266, 0.4519], ["O", 0.0648, 0.5519, 0.7616], ["O", 0.8819, 0.1685, 0.7919], ["Dy", 0.3884, 0.1453, 0.7833], ["B", 0.4985, 0.429, 0.6513], ["Dy", 0.7941, 0.6466, 0.0234], ["O", 0.8735, 0.304, 0.1679], ["B", 0.8198, 0.8673, 0.9233], ["Dy", 0.5829, 0.6377, 0.5566], ["O", 0.0922, 0.2305, 0.963], ["B", 0.5617, 0.3109, 0.3505], ["B", 0.8545, 0.0482, 0.7696], ["O", 0.8354, 0.9853, 0.8764], ["Dy", 0.3095, 0.841, 0.1812], ["O", 0.7289, 0.8466, 0.0049], ["O", 0.7307, 0.5352, 0.8451], ["O", 0.2796, 0.6535, 0.8536], ["O", 0.1082, 0.3117, 0.6897], ["Dy", 0.1423, 0.0757, 0.3562], ["Dy", 0.6985, 0.2989, 0.7835], ["O", 0.1588, 0.9162, 0.4796], ["O", 0.25, 0.8475, 0.713], ["O", 0.7693, 0.0793, 0.1272], ["B", 0.3821, 0.6612, 0.3943], ["B", 0.9905, 0.6314, 0.7071], ["O", 0.1194, 0.2658, 0.4839], ["Dy", 0.8422, 0.4816, 0.2947], ["O", 0.3127, 0.6734, 0.2954], ["O", 0.3008, 0.0411, 0.1012], ["O", 0.1744, 0.5126, 0.9787], ["Dy", 0.4637, 0.5425, 0.1803], ["B", 0.1939, 0.9609, 0.7024], ["O", 0.8677, 0.617, 0.7013], ["O", 0.7277, 0.2201, 0.5727], ["B", 0.5758, 0.0103, 0.8216], ["B", 0.2046, 0.1891, 0.9455], ["Dy", 0.4588, 0.7628, 0.9359], ["Dy", 0.2424, 0.6217, 0.6601], ["O", 0.0328, 0.5171, 0.2912], ["B", 0.484, 0.2238, 0.5541], ["O", 0.7365, 0.789, 0.5347], ["O", 0.5963, 0.1316, 0.8193], ["Dy", 0.986, 0.891, 0.5564], ["B", 0.0516, 0.9746, 0.1418], ["B", 0.7531, 0.2943, 0.4793], ["O", 0.4841, 0.2753, 0.442], ["B", 0.8083, 0.7078, 0.4693], ["O", 0.2671, 0.0536, 0.6627], ["O", 0.7462, 0.4654, 0.1156], ["O", 0.5235, 0.8462, 0.6054], ["O", 0.822, 0.3182, 0.9628], ["O", 0.861, 0.4032, 0.7263], ["O", 0.2265, 0.0649, 0.9043], ["O", 0.8457, 0.6728, 0.2056], ["O", 0.3324, 0.9887, 0.334], ["O", 0.0319, 0.9545, 0.0237], ["O", 0.6438, 0.9267, 0.7533], ["O", 0.4687, 0.9724, 0.8677], ["O", 0.0841, 0.6952, 0.0573], ["O", 0.9648, 0.0753, 0.4487], ["O", 0.3205, 0.428, 0.1924], ["Dy", 0.8465, 0.1435, 0.297], ["O", 0.2731, 0.868, 0.9804], ["Dy", 0.0196, 0.7103, 0.2578], ["Dy", 0.3505, 0.9145, 0.5266], ["Dy", 0.1006, 0.8196, 0.8766], ["O", 0.1087, 0.897, 0.2195], ["O", 0.586, 0.6003, 0.9934], ["Dy", 0.0171, 0.3837, 0.8589], ["Dy", 0.1887, 0.4086, 0.3358], ["O", 0.9642, 0.5273, 0.998], ["O", 0.1983, 0.4545, 0.5441], ["O", 0.5291, 0.3455, 0.2421], ["O", 0.6183, 0.4462, 0.637], ["O", 0.012, 0.0849, 0.1927], ["O", 0.0744, 0.9721, 0.7311], ["O", 0.4935, 0.8201, 0.1229], ["B", 0.8097, 0.3631, 0.0802], ["B", 0.5765, 0.8284, 0.7122], ["O", 0.4918, 0.6019, 0.3785], ["O", 0.6837, 0.3152, 0.3771], ["Dy", 0.6649, 0.9823, 0.5288], ["O", 0.3481, 0.7073, 0.506], ["B", 0.2677, 0.596, 0.9617], ["O", 0.5033, 0.0829, 0.2354], ["B", 0.2715, 0.9925, 0.9958], ["B", 0.1472, 0.3465, 0.5767], ["Dy", 0.3746, 0.2339, 0.1533], ["B", 0.6171, 0.5104, 0.9104], ["O", 0.4213, 0.5225, 0.6511], ["O", 0.3431, 0.6327, 0.0482], ["O", 0.7577, 0.5962, 0.4455], ["O", 0.844, 0.0105, 0.6541], ["B", 0.0713, 0.5789, 0.0165], ["O", 0.5639, 0.4057, 0.8908], ["O", 0.5693, 0.7209, 0.7656], ["Dy", 0.9115, 0.1323, 0.0091], ["Dy", 0.9505, 0.2077, 0.595], ["O", 0.9013, 0.7778, 0.8957]]}, "run_times": ["r²SCAN and HSE06 on the channel's crystal in our DFT code (4 atoms): 11 s on 16 vCPUs (Intel Xeon).", "melt, quench and vibrations of the glass with PET-MAD, 6 runs (110 atoms): 1,950 to 2,442 s each on 4 vCPUs (AMD EPYC).", "r²SCAN relaxation of the glass in our DFT code, 6 runs (110 atoms): 220 to 548 s each on 16 vCPUs (Intel Xeon).", "levels of the glass in our DFT code, once with HSE06 and twice with dielectric-dependent PBE0, 6 runs (110 atoms): 208 to 405 s each on 16 vCPUs (AMD EPYC, Intel Xeon).", "melt and quench of the insulator on the channel with PET-MAD, 10 runs (292 atoms): 852 to 3,991 s each on 16 vCPUs (AMD EPYC, Intel Xeon).", "r²SCAN relaxation of the stack in our DFT code, 10 runs (382 atoms): 375 to 1,907 s each on 16 vCPUs (AMD EPYC, Intel Xeon)."]}